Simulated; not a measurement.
{"formula": "BaHf(BO3)2", "space_group": "R-3c", "property": "quasiparticle band gap", "method": {"name": "G₀W₀ from r²SCAN, without phonons or spin–orbit coupling, but for the values that name the coupling", "program": "dft", "known_error": "In our tests on 47 oxides of early transition metals, G₀W₀ from r²SCAN was nearly always too wide: by 0.3 eV on average against ten band gaps, and by 1.2 against 37 edges of absorption. With Ti, V or Cr that is probably partly because our basis is incomplete."}, "notes": ["For the gap with spin–orbit coupling, each band edge is moved as the coupling moves it in r²SCAN.", "Excitons absorb light below this gap: by some tens of meV in a covalent semiconductor, by up to several tenths of an eV in an oxide, and by 1 to 4 eV where molecular ions or separate groups, such as NO₂⁻ or VO₄³⁻, hold them.", "The DFT code gives the quasiparticle levels, and our own scripts extrapolate them in plane waves and k-points and interpolate them onto a denser mesh of k-points.", "Coordinates of k are in the reciprocal axes of the conventional cell."], "caution": "Some of these results are doubtful; see the notes after them.", "values": {"band_gap_eV": 7.75, "gap_type": "direct, or nearly so", "valence_top_at": "Γ", "conduction_bottom_at": "Γ", "least_direct_gap_eV": 7.75, "numerical_error_eV": 0.1, "quasiparticle_weight_at_valence_top": 0.79, "quasiparticle_weight_at_conduction_bottom": 0.85, "gap_between_the_same_states_in_r²SCAN_eV": 5.62, "gap_between_the_same_states_with_bare_exchange_eV": 15.6, "band_gap_with_spin_orbit_eV": 7.73, "least_direct_gap_with_spin_orbit_eV": 7.73}, "structure": {"cell": {"a": 5.155, "c": 33.952}, "sites": [["Ba", "6a", 0, 0, 0.25], ["Hf", "6b", 0, 0, 0], ["B", "12c", 0, 0, 0.1312], ["O", "36f", 0.0334, 0.4593, 0.2971]], "relaxed_in": "r²SCAN", "starting_structure": "a measured one from the Crystallography Open Database"}, "ground_state": {"method": "r²SCAN", "program": "dft", "energy_above_hull_meV_per_atom": 0, "band_gap_eV": 5.4, "band_gap_with_spin_orbit_eV": 5.38, "magnetic_order": "none"}, "notes_on_the_results": {"notes": ["Other k-points, in another valley or along a flat band, lie so near an edge in energy that whether the gap is direct is too close to tell. Taken at face value, the valence band is 0.03 eV lower at the zone-boundary point k = (0, 0, 1.5) than at Γ.", "G₀W₀ changes the order of the bands at the bottom's k-point: another state there starts 0.22 eV lower in r²SCAN, but G₀W₀ lifts it further.", "On 32 k-points, with the screening and the empty bands cut off at 100 eV, G₀W₀'s gap is an unconverged 7.14 eV. Extrapolating the mesh, from 16 and 32 points, changes that by 0.00 eV. Extrapolating the basis, by runs with harder PAW files and cutoffs of up to 260 eV on a coarser mesh, and by a remainder that is fitted to higher cutoffs in small cells, changes it by +0.61 eV. The numerical error is about ±0.10 eV, mostly from the basis.", "Leaving out phonons usually makes so wide a gap wider than the real one, but G₀W₀ itself can fall short here, and the two errors then partly cancel: against measured gaps with the phonons' narrowing removed, G₀W₀ from r²SCAN was 0.3 eV too narrow in MgO and 0.9 in LiF.", "Spin–orbit coupling changes r²SCAN's gap by under 0.02 eV.", "The remaining notes are on the crystal's structure and ground state.", "The crystal's relaxation began in space group R3c with 20 atoms in the primitive cell, and ended within 0.03 Å of the higher symmetry of space group R-3c."]}, "run_times": {"this_property": ["G₀W₀@r²SCAN quasiparticle energies with their ground state, 4 runs (20 atoms): from 11 s (4 k-points, 669 bands, 100 eV screening cutoff) to 66 s (4 k-points, 1,331 bands, 165 eV screening cutoff) on 4 vCPUs (AMD EPYC), summing to 2.3 min.", "G₀W₀@r²SCAN quasiparticle energies with their ground state, 2 runs (20 atoms): 37 s (4 k-points, 2,557 bands, 260 eV screening cutoff) and 41 s (32 k-points, 669 bands, 100 eV screening cutoff) on 16 vCPUs (AMD EPYC).", "r²SCAN+SOC single point with band energies (20 atoms, 49 k-points, with a search for the band edges over many further k-points): 25 s on 16 vCPUs (AMD EPYC).", "Together these used 37 vCPU-minutes."]}}